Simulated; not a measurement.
{"formula": "SmCrO4", "space_group": "I4_122", "property": "band gap and magnetic moments under pressure", "method": {"name": "r²SCAN+U (U = 1 eV on Cr), from cells of slightly less and more volume with the shape and atoms relaxed, at 0 K", "program": "our DFT code", "known_error": "In our tests of r²SCAN on nine mostly stiff crystals without moments, the gap's dE/d ln V was on average 1.0 eV from the measured one and its dE/dP 7 meV per GPa, though a soft crystal's error per GPa can be many times that, and those tests say nothing of a magnet's slopes; none of those tests used our PAW files with 4f in the core."}, "notes": ["With 4f held in the core, the band edges are those of the other electrons, and the real crystal may have a 4f level between them.", "The remaining notes are on the crystal's structure and ground state.", "Sm is calculated as trivalent, with its 4f electrons held in the core, so their moment and levels are left out. Its PAW file is pslibrary's, regenerated with an added f projector that was set by agreement with VASP.", "Sm's empty 4f level may really lie below the conduction band, and narrow the gap.", "r²SCAN+U can choose the wrong magnetic order, or give one to a crystal that really has none.", "With a U, an order of the d orbitals can distort a crystal far more than it really does."], "caution": "Some of these results are doubtful; see the notes after them.", "structure": {"cell": {"a": 7.25, "c": 6.336}, "sites": [["Sm", "4a", 0, 0, 0], ["Cr", "4b", 0, 0, 0.5], ["O", "16g", 0.0052, 0.1799, 0.3291]], "relaxed_in": "r²SCAN+U (U = 1 eV on Cr)", "starting_structure": "a measured one from the Crystallography Open Database"}, "values": {"gap_slope_with_pressure_meV_per_GPa": 2.6, "gap_slope_with_log_volume_eV": -0.33, "least_direct_gap_slope_with_log_volume_eV": 0.24, "log_moment_slope_with_log_volume": 0.36, "hydrostatic_bulk_modulus_GPa": 130}, "ground_state": {"method": "r²SCAN+U", "program": "our DFT code", "energy_above_hull_meV_per_atom": 0, "band_gap_eV": 0.4, "magnetic_order_without_4f_moments": "ferromagnetic"}, "notes_on_the_results": {"notes": ["With 2% less and more volume (steps of 0.02 in ln V), and the shape and atoms relaxed, in the same magnetic order, the pressure changes by +2.75 and −2.45 GPa, which is a bulk modulus of 130 GPa. Each 1% of volume changes a by 0.41% and c by 0.18%.", "The r²SCAN+U gap changes by +8 meV when squeezed and by −6 meV when stretched, so dE/d ln V is −0.33 eV and dE/dP is 2.6 meV per GPa.", "The least direct gap changes by −5 meV when squeezed and by +5 meV when stretched, so its dE/d ln V is 0.24 eV and its dE/dP is −1.9 meV per GPa.", "The integral of the spin density's size, which is 0.21 μB per atom, changes by −0.73% when squeezed and by +0.71% when stretched, so d ln m/d ln V is 0.36. The net moment doesn't change.", "A slope of under 1 eV in the volume is within the method's error, so even its sign is unsure.", "The remaining notes are on the crystal's structure and ground state.", "The crystal's structure is within 0.1 Å of space group I4_1/amd.", "The crystal's relaxation began in space group I4_1/amd with 12 atoms in the primitive cell, and didn't keep that symmetry.", "In our tests on oxides of tetravalent or pentavalent Cr, so narrow a gap in r²SCAN with a U was typically a quarter of HSE06's. So it may be several times too narrow, though the only one that we could set against measurement was too wide."]}, "run_times": {"this_property": ["Our DFT code, r²SCAN+U relaxation in a fixed cell, 5 runs (12 atoms, 6×6×6 k-mesh, spin-polarised): from 12 s (1 step) to 32 s (4 steps) on 16 vCPUs (AMD EPYC), summing to 2.0 min.", "Our DFT code, r²SCAN+U single point with band energies, 3 runs (12 atoms, 6×6×6 k-mesh, bands at 43 k-points, spin-polarised): 14 to 17 s each on 16 vCPUs (AMD EPYC), summing to 47 s.", "Together these used 44 vCPU-minutes."]}}